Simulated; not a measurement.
{"formula": "PtOF2", "space_group": "Pca2_1", "property": "point defect", "of": {"defect": "C on O's site"}, "method": {"name": "r²SCAN+rVV10 supercell at one k-point, searched from several starting structures in PBEsol, corrected for its size, and set against HSE06's band edges", "program": "VASP 6.6.1, with our DFT code for the band edges and the permittivity, and pydefect 0.10.1 for the correction", "known_error": "Twenty-four acceptors' levels were 0.26 eV from measured ones on average, and mostly too deep; formation energies were 0.5 eV off for Schottky and Frenkel pairs, nearly all in halides, and a like calculation of neutral oxygen vacancies was 0.8 eV off."}, "notes": ["Charges from 0 to −2 were calculated, in a supercell of 64 atoms whose images lie 9.8 Å apart. There, at one mean-value k-point, away from Γ, VASP relaxed eight defect structures with PBEsol, and then, with r²SCAN+rVV10, the best at each charge that the defect held. A relaxation stops, often at its first step in the second functional, once it is predicted to gain under 4 meV more in the first or 8 meV in the second, and that gain is counted. One that runs out of steps may have up to 50 meV left. The size correction (after Kumagai and Oba) uses a static permittivity of 4.4 to 8.6 by axis.", "Only the nearest neighbours are listed, so longer bonds may be left out. In such a compound of Pt, HSE06's gap may be too wide as well as too narrow, and the levels' depths err with it. The edges' error also passes into the formation energies of charged states, and of those with a shallow or localised carrier.", "The remaining notes are on the crystal's structure and ground state.", "With spin–orbit coupling a gap in r²SCAN+rVV10 is usually too narrow, so it needn't be nearer the real one than the gap without."], "caution": "Some of these results are doubtful; see the notes after them.", "values": {"host_band_gap_eV": 2.42, "stable_charges": [0], "further_charges_may_be_stable": true, "transition_levels": [], "formation_energy_with_fermi_level_at_valence_band_top_eV": {"0": 4.39}, "formation_energy_with_fermi_level_in_mid_gap_eV": 4.39, "growth_for_these_energies": {"chemical_potentials_from_elements_at_0_K_eV": {"C": -3.02, "O": -0.94}, "in_equilibrium_with": ["the phases into which the crystal would decompose, in its place", "solid PtF₄ from the Materials Project", "solid PtO₂ from the Materials Project", "solid CF₄ from the Materials Project", "solid Pt₃O₄ from the Materials Project"]}}, "structure": {"cell": {"a": 4.895, "b": 7.478, "c": 4.938}, "sites": [["Pt", "4a", 0.007, 0.1625, 0], ["O", "4a", 0.1461, 0.0721, 0.3508], ["F", "4a", 0.1541, 0.3816, 0.1218], ["F", "4a", 0.1644, 0.7339, 0.1675]], "relaxed_in": "r²SCAN+rVV10", "starting_structure": "a calculated one from the Open Quantum Materials Database"}, "ground_state": {"method": "r²SCAN+rVV10", "program": "our DFT code", "energy_above_hull_meV_per_atom": 40, "magnetic_order": "none"}, "notes_on_the_results": {"notes": ["Aligned by the mean electrostatic potential, HSE06's valence-band top lies 1.04 eV below r²SCAN+rVV10's, and its conduction-band bottom 0.42 eV above r²SCAN+rVV10's, whose gap is 0.95 eV with the supercell's settings. These values leave out spin–orbit coupling, which narrows the ground state's gap by 0.18 eV. Unless it is said below, a deep level stays put while those edges move, so its depth changes by that edge's shift.", "The defect is neutral at every Fermi level, with no level in the gap.", "At a charge of 0, it has 3 Pt at 1.91 to 1.96 Å, where O had 3 Pt at 1.97 to 2.04 Å.", "By these energies the crystal can't form from F₂ and O₂ at 1000 K and 1 bar (−1.09 eV for F and −1.10 eV for O), so, of the growths that its competing phases allow, the one that needs the least of those gases is taken, whether or not it is the best. These energies put the crystal 40 meV per atom above its competing phases of other formulas, so it is taken as level with them, which narrows the chemical potentials' range or fixes them.", "No run was made at a positive charge, since the search stops where PBEsol shows no level of the defect's own for more holes, so such a state isn't ruled out.", "The remaining notes are on the crystal's structure and ground state.", "In our tests on compounds of Rh, Ir, Pd, Pt or Au with oxygen or a halogen, so narrow a gap in r²SCAN+rVV10 was typically 45 to 65% narrower than HSE06's, which may itself be too wide."]}, "run_times": {"this_property": ["Our DFT code, r²SCAN single point, 2 runs (16 atoms): 10 s (75 k-points) and 19 s (216 k-points) on 4 vCPUs (AMD EPYC).", "Our DFT code, r²SCAN single point with band energies (16 atoms, 75 k-points, bands at 95 k-points): 14 s on 16 vCPUs (AMD EPYC).", "Our DFT code, r²SCAN single point with band energies (16 atoms, 75 k-points, bands at 28 k-points): 15 s on 4 vCPUs (AMD EPYC).", "Our DFT code, HSE06 single point with band energies (16 atoms, 96 k-points, bands at 1 k-point): 93 s on 16 vCPUs (AMD EPYC).", "Our DFT code, r²SCAN single point with band energies (16 atoms, 96 k-points, bands at 4 k-points): 16 s on 4 vCPUs (AMD EPYC).", "Our DFT code, r²SCAN DFPT Γ-point phonons, permittivity and Born charges with their ground state (16 atoms, 150 k-points, further k-points of its own for the field's response): 90 s on 16 vCPUs (AMD EPYC).", "pydefect, finite-size charge corrections, 5 runs: 2 to 4 s each on 4 vCPUs, summing to 12 s.", "Its runs, timed or not, include those on the perfect crystal, and any on an element, but not those behind its hull of competing phases."]}}